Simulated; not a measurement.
{"formula": "Na3I2Br", "space_group": "I4/mmm", "property": "relaxed structure and formation energy", "method": {"name": "r²SCAN+rVV10", "program": "our DFT code"}, "notes": ["A learned potential took the relaxation's first steps, and DFT finished it. No distortion of lower symmetry was looked for, except any that an order of spins or orbitals brings, so the crystal may be unstable against one.", "The values with spin–orbit coupling rest on a further run, with no atom moved. All the others leave it out. In our tests on six compounds, our DFT code and VASP differed by 0.01 eV per atom on average in the coupling's effect on the formation energy.", "The hull is built from a list of measured and predicted phases of these elements, in the same method. Most of those were relaxed by a learned potential and then loosely by DFT, which in a few left the potential's cell as it was.", "A label such as Na1 counts that element's sites, in the structure's order.", "The formation energy is relative to bcc Na, solid I₂ and solid Br₂.", "The gap of a halide in r²SCAN+rVV10 is typically 25 to 35% too narrow, by our tests.", "With spin–orbit coupling a gap in r²SCAN+rVV10 is usually too narrow, so it needn't be nearer the real one than the gap without."], "values": {"formation_energy_eV_per_atom": -1.566, "energy_above_hull_meV_per_atom": 15, "cohesive_energy_eV_per_atom": 2.86, "band_gap_eV": 4.45, "gap_is_direct": true, "least_direct_gap_eV": 4.45, "density_g_per_cm3": 3.65, "volume_Å3_per_atom": 30.53, "magnetic_order": "none", "formation_energy_with_spin_orbit_eV_per_atom": -1.555, "band_gap_with_spin_orbit_eV": 4.13, "least_direct_gap_with_spin_orbit_eV": 4.13, "dimensions_of_bonding": 3, "is_polar": false, "nearest_neighbours_Å": {"Na–Br": 2.96, "Na–I": 3.11}, "neighbours": {"Na1": "2 I at 3.11 Å and 4 Br at 3.13 Å [NaI₂Br₄ octahedron]", "Na2": "1 Br at 2.96 Å and 5 I (4 at 3.13 and 1 at 3.27 Å) [NaBrI₅ octahedron]", "I": "6 Na (1 at 3.11, 4 at 3.13 and 1 at 3.27 Å)", "Br": "6 Na (2 at 2.96 and 4 at 3.13 Å)"}, "lowest_mixture_of_other_formulas": [{"formula": "NaI", "space_group": "Fm-3m", "share_of_atoms": 0.667, "formation_energy_eV_per_atom": -1.472, "structure_is_from": "the Materials Project"}, {"formula": "NaBr", "space_group": "Fm-3m", "share_of_atoms": 0.333, "formation_energy_eV_per_atom": -1.8, "structure_is_from": "the Materials Project"}], "energy_above_that_mixture_meV_per_atom": 15}, "structure": {"cell": {"a": 4.428, "c": 18.684}, "sites": [["Na", "2a", 0, 0, 0], ["Na", "4e", 0, 0, 0.3415], ["I", "4e", 0, 0, 0.1664], ["Br", "2b", 0, 0, 0.5]], "relaxed_in": "r²SCAN+rVV10", "before_relaxation": {"source": "a calculated one from the Alexandria database", "space_group": "I4/mmm", "cell": {"a": 4.664, "c": 18.597}, "sites": [["Na", "2a", 0, 0, 0], ["Na", "4e", 0, 0, 0.3415], ["I", "4e", 0, 0, 0.1666], ["Br", "2b", 0, 0, 0.5]]}}, "notes_on_the_results": {"notes": ["Through its 2 I and 4 Br, Na1 shares edges with 12 Na, and corners with 6 Na (Na–Br/I–Na 180°). Through its 5 I and 1 Br, Na2 shares edges with 12 Na, and corners with 6 Na (Na–Br/I–Na 175 to 180°).", "Another structure of this formula, one from Alexandria in space group Immm, lies 4 meV per atom below the crystal, which counts as a tie, and has nearly the same volume.", "No moments survive from a start with parallel spins.", "The band gap is direct, at Γ."], "on_the_method": {"known_error": "On compounds with a large volume per atom in our tests, it missed measured formation enthalpies by 0.06 eV per atom and volumes by 1.7% on average. Its competing phases and elements may have used any of our builds. Put on one zero, their energies agreed within 0.13 meV per atom in nine of ten, but about one magnetic run in fifty ended in another state."}}, "run_times": {"relaxation_and_ground_state": ["The learned potential PET-MAD, first guess at the structure, which DFT may not use (6 atoms): 12 s on 4 vCPUs (AMD EPYC).", "Our DFT code, r²SCAN+rVV10 single point, 3 runs (6 atoms): from 4 s (243 k-points) to 6 s (75 k-points, spin-polarised) on 4 vCPUs (AMD EPYC), summing to 14 s.", "Our DFT code, r²SCAN+rVV10 relaxation (6 atoms, 75 k-points, 5 steps): 5 s on 4 vCPUs (AMD EPYC).", "Our DFT code, r²SCAN+rVV10 single point with band energies, 2 runs (6 atoms, 75 k-points): 4 s (bands at 3 k-points) and 7 s (bands at 54 k-points) on 4 vCPUs (AMD EPYC).", "Our DFT code, r²SCAN+rVV10+SOC single point with band energies (6 atoms, 75 k-points, bands at 8 k-points): 7 s on 4 vCPUs (AMD EPYC).", "Our DFT code, r²SCAN+rVV10+SOC single point with band energies (6 atoms, 75 k-points, with a search for the band edges over many further k-points): 3 s on 16 vCPUs (AMD EPYC).", "Together these used 4.1 vCPU-minutes."]}}